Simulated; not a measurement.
{"formula": "TaRhGe", "space_group": "Pnma", "property": "dilute substitutional solute", "of": {"solute": "As"}, "method": {"name": "r²SCAN supercell, relaxed in a fixed cell and corrected for its strain", "program": "dft", "known_error": "In pure non-magnetic metals, plain r²SCAN missed 22 measured heats of solution by 0.13 eV on average and up to 0.5, 32 changes of volume by 0.6 Å³ and up to 3.8, with transition metals' the worst, and 18 bindings with a vacancy by 0.07 eV and up to 0.2, and all three heats at saturation were 0.3 to 0.7 eV too high; no compound was checked."}, "notes": ["One atom of As took the place of one of Ge or Ta or Rh in a supercell of 48 atoms that repeats every 9.8 Å, and the atoms were relaxed in the fixed cell. Each of three unlike sites was calculated.", "The values leave out spin–orbit coupling.", "The remaining notes are on the crystal's structure and ground state.", "A real form can lie above another if it is made at high pressure or temperature. DFT can also misrank two forms, as r²SCAN puts rutile above anatase, and hcp Co above bcc."], "structure": {"cell": {"a": 6.432, "b": 3.827, "c": 7.426}, "sites": [["Ta", "4c", 0.0279, 0.25, 0.1777], ["Rh", "4c", 0.1436, 0.25, 0.5632], ["Ge", "4c", 0.26, 0.25, 0.8759]], "relaxed_in": "r²SCAN", "starting_structure": "a calculated one from the Materials Project"}, "values": {"replaces": "Ge", "heat_of_solution_from_its_element_eV": -0.69, "chemical_potential_of_the_replaced_atom_for_that_heat_from_its_element_eV": -0.69, "heat_of_solution_at_saturation_eV": 0.16, "change_of_volume_Å3_per_solute_atom": -0.1}, "ground_state": {"method": "r²SCAN", "program": "dft", "energy_above_hull_meV_per_atom": 27, "magnetic_order": "none"}, "notes_on_the_results": {"notes": ["Its heat of solution on Ge is −0.69 eV, counted from black As (space group Cmce, not its usual form), so dissolving it gives off heat. That is for the growth of the host that favours the solute most, with a chemical potential, counted from the element at 0 K, of −0.69 eV for Ge, in equilibrium with solid Ta₅Ge₃ from our own calculations and solid TaRh₂ from our own calculations. The heat would be 2.34 eV on Ta and 2.75 eV on Rh, in the growth that favours each. So those differences needn't be site preferences. The As prefers the site of Ge to that of Ta by 3.43 eV where the host is grown poorest in Ge, and the site of Ge to that of Ta by 2.37 eV where it is poorest in Ta or Rh. At saturation the heat on Ge is 0.16 eV, with chemical potentials, counted from the elements at 0 K, of −0.63 eV for As and −0.48 eV for Ge, in equilibrium with solid TaAs from the Materials Project, solid TaRh₃ from the Materials Project and solid Rh₄Ge₃As from OQMD. That heat depends on how stable solid Rh₄Ge₃As really is, for which only a predicted structure was used. The higher the heat at saturation, the less dissolves.", "With the As on Ge, relaxing moves the nearest atoms: 4 Rh by 0.01 Å inwards; 5 Ta by 0.02 Å outwards. The As ends 0.03 Å off the site, and as nearest neighbours has 4 Rh at 2.42 to 2.52 Å and 5 Ta at 2.68 to 2.80 Å. By the cell's stress and the host's bulk modulus, each atom of As would hardly change the crystal's volume, by −0.1 Å³. This state has no moments, and no run started with one on the solute.", "On Ta the As would change the volume by +5.5 Å³, ends 0.56 Å off the site, and has 5 Ge at 2.44 to 2.93 Å and 2 Rh at 2.61 Å. On Rh it would change the volume by +6.3 Å³, and has 4 Ge at 2.43 to 2.84 Å, 5 Ta at 2.66 to 2.99 Å and 2 Rh at 3.25 Å.", "No site between the atoms was calculated. Each cell was relaxed again after the As had been pushed 0.3 Å off its place, so that no symmetry could hold it. That gained no more than 0.02 eV. A lower form may still have been missed. Zero-point motion and the entropy of vibrations are left out.", "The remaining notes are on the crystal's structure and ground state.", "The crystal lies 27 meV per atom above another structure of this formula, one built by analogy with a form of TaRhSn, in space group F-43m."]}, "run_times": {"this_property": ["Choice of a supercell: 2 s on 16 vCPUs (AMD EPYC).", "r²SCAN single point, 9 runs: from 11 s (12 atoms, 864 k-points) to 2.9 min (48 atoms, 6×6×6 k-mesh) on 16 vCPUs (AMD EPYC), summing to 10 min.", "r²SCAN relaxation in a fixed cell, 9 runs (48 atoms, 3×3×3 k-mesh): from 43 s (5 steps) to 1.8 min (6 steps) on 16 vCPUs, summing to 8.9 min.", "Together these used 5.1 vCPU-hours.", "Its runs, timed or not, include those on the perfect crystal, but not any shared ones behind its elements' energies and its competing phases."]}}